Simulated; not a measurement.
{"formula": "Bi4O3(BO3)2", "space_group": "P2_1/c", "property": "the electronic and static permittivities, Born charges and optical vibrations at Γ", "method": {"name": "the dielectric response, starting from the crystal as relaxed in PBE+D3", "program": "our DFT code", "run_in": "PBE+D3", "as_run": ["Our DFT code calculated the response to a field and the vibrations at Γ by perturbation theory in PBE+D3, for the relaxed crystal."], "by_quantity": ["birefringence: PBE+D3, of the electrons alone, at long wavelengths; in size", "refractive index: PBE+D3, of the electrons alone, at long wavelengths"], "in_general": "Perturbation theory gives the electronic permittivity and, except in most magnets, the Born charges. Where it can't take the ground state's functional, another stands in. Harmonic vibrations give the ions' part. Against measurements, r²SCAN's electronic permittivity was typically 5% off (HSE06's 2%), at worst 31% high or 66% low, and the top frequency 3%. Across 120 crystals, r²SCAN's static permittivity was typically 4% off below 20, and 21% above. Our DFT code gives the electrons' response and force constants. A repeat uses VASP. Our own scripts take slopes where runs give only forces or Berry phases, impose symmetry and sum rules, find the modes, and apply Gonze and Lee's formulas."}, "notes": ["Our DFT code calculated the response to a field and the vibrations at Γ by perturbation theory in PBE+D3, for the relaxed crystal."], "structure": {"cell": {"a": 11.214, "b": 6.572, "c": 11.142, "beta": 90.38}, "sites": [["Bi", "4e", 0.0005, 0.0713, 0.16], ["Bi", "4e", 0.1554, 0.5553, 0.0188], ["Bi", "4e", 0.3049, 0.0431, 0.993], ["Bi", "4e", 0.4904, 0.0179, 0.3467], ["B", "4e", 0.2496, 0.2341, 0.766], ["B", "4e", 0.2764, 0.7501, 0.2458], ["O", "4e", 0.0024, 0.5944, 0.8889], ["O", "4e", 0.1146, 0.6052, 0.506], ["O", "4e", 0.1633, 0.6775, 0.2212], ["O", "4e", 0.1743, 0.2265, 0.8657], ["O", "4e", 0.2095, 0.1866, 0.1584], ["O", "4e", 0.3127, 0.7033, 0.8614], ["O", "4e", 0.3552, 0.7284, 0.6499], ["O", "4e", 0.3637, 0.1622, 0.783], ["O", "4e", 0.4222, 0.1604, 0.5143]], "relaxed_in": "PBE+D3", "starting_structure": "a measured one from the Crystallography Open Database"}, "values": {"electronic_permittivity": 5.52, "static_permittivity": 35.2, "refractive_index": 2.349, "birefringence": 0.045, "lowest_optical_vibration_at_Γ_in_cm⁻¹": 41, "highest_vibration_at_Γ_without_the_longitudinal_shift_in_cm⁻¹": 1279, "highest_vibration_at_Γ_with_the_longitudinal_shift_in_cm⁻¹": 1287}, "notes_on_the_results": {"notes": ["Electronic permittivity ε∞, with the ions held: 5.39 along b, and from 5.58 to 5.60 in the plane of a and c, with a mean of 5.52. Well below the gap and above the vibrations, the mean gives a refractive index of 2.349, and the birefringence is 0.045.", "Born charges in e, as means over directions, with their range over an element's sites: Bi +4.37 to +4.76, B +2.20 to +2.24, O −2.73 to −2.35.", "Static permittivity, with the ions free and the cell held: 50.6 along b, and from 21.7 to 33.3 in the plane of a and c, with a mean of 35.2. Of the 29.7 that the ions add to the mean, 3.88 comes from the vibration at 81 cm⁻¹ (kinetic energy 75% Bi and 22% O), 3.55 from that at 160 cm⁻¹ (68% O and 22% Bi) and 3.06 from that at 132 cm⁻¹ (75% O and 16% Bi). The lowest vibration that adds 0.1 or more is at 41 cm⁻¹ (92% Bi), and adds 0.77. The polar vibrations' mean frequency, weighted by what each adds and taken over inverse squares, is 96 cm⁻¹.", "Optical vibrations at Γ, without the longitudinal shift, run from 41 to 1279 cm⁻¹, and number 177. The lowest one's kinetic energy is 92% Bi, and the highest one's 74% B and 26% O. With the field that a long polar wave brings, the highest frequency in any direction is 1287 cm⁻¹."]}, "run_times": {"this_calculation": ["Our DFT code, PBE+D3 DFPT Γ-point phonons, permittivity and Born charges with their ground state (60 atoms, 24 k-points, 192-point k-mesh for the field's response in a reduced basis): 53 min on 32 vCPUs (Intel Xeon)."]}}